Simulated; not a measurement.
{"formula": "SrCdMn2Cl8", "space_group": "P2/m", "property": "electric field gradients and quadrupole couplings", "method": {"name": "r²SCAN+U+rVV10 (U = 1.7 eV on Mn)", "program": "dft", "known_error": "In our tests on 74 crystals, none a known magnet or with a U, 83 quadrupole couplings lay typically 10% from the measured ones, but small ones can be far off, and in four salts with nearly degenerate d orbitals Fe's Mössbauer splittings were mostly 1.6 to 3 times too large."}, "notes": ["The gradients are for atoms at rest. Vzz is the tensor's principal value of largest size. A coupling is the size of eQVzz/h, for the isotope's tabulated quadrupole moment Q (Stone, IAEA, INDC(NDS)-0833, 2021). A site's number counts its element's sites in the structure's order.", "The gradients are those of the magnetic state, whose order, uneven filling of the orbitals or slight distortion can give a site a gradient or an asymmetry that the structure's symmetry forbids. Where it makes a site's atoms differ, the largest is given. An NQR line leaves out the hyperfine field of that order, which would split it.", "The remaining notes are on the crystal's structure and ground state.", "In our tests on five chlorides and bromides, the gap in r²SCAN with a U was up to 1.5 eV too narrow.", "r²SCAN+U+rVV10 can choose the wrong magnetic order, or give one to a crystal that really has none."], "structure": {"cell": {"a": 6.017, "b": 7.859, "c": 6.315, "beta": 90.73}, "sites": [["Sr", "1a", 0, 0, 0], ["Cd", "1b", 0, 0.5, 0], ["Mn", "2l", 0.5, 0.2582, 0.5], ["Cl", "2m", 0.2785, 0, 0.6378], ["Cl", "2n", 0.2651, 0.5, 0.6554], ["Cl", "4o", 0.2572, 0.2693, 0.17]], "relaxed_in": "r²SCAN+U+rVV10 (U = 1.7 eV on Mn)", "starting_structure": "a calculated one from the Alexandria database"}, "values": {"sites": {"Sr": {"Vzz_1e21_V_per_m2": -1.14, "asymmetry": 0.7, "isotope": "87Sr", "quadrupole_coupling_size_MHz": 8.42, "highest_NQR_line_MHz": 1.35}, "Cd": {"Vzz_1e21_V_per_m2": 3.9, "asymmetry": 0.75}, "Mn": {"Vzz_1e21_V_per_m2": 1.27, "asymmetry": 0.23, "isotope": "55Mn", "quadrupole_coupling_size_MHz": 10.1, "highest_NQR_line_MHz": 3.01}, "Cl1": {"Vzz_1e21_V_per_m2": -6.7, "asymmetry": 0.77, "Vzz_axis": "at 85° to its shortest bond (to Mn)", "isotope": "35Cl", "quadrupole_coupling_size_MHz": 13.2, "highest_NQR_line_MHz": 7.25}, "Cl2": {"Vzz_1e21_V_per_m2": -10.7, "asymmetry": 0.41, "Vzz_axis": "at 83° to its shortest bond (to Mn)", "isotope": "35Cl", "quadrupole_coupling_size_MHz": 21.1, "highest_NQR_line_MHz": 10.8}, "Cl3": {"Vzz_1e21_V_per_m2": 10.0, "asymmetry": 0.57, "Vzz_axis": "at 24° to its shortest bond (to Mn)", "isotope": "35Cl", "quadrupole_coupling_size_MHz": 19.8, "highest_NQR_line_MHz": 10.4}}}, "ground_state": {"method": "r²SCAN+U+rVV10", "program": "dft", "energy_above_hull_meV_per_atom": 53, "magnetic_order": "antiferromagnetic"}, "notes_on_the_results": {"notes": ["By Löwdin's projections, Cl1's p orbital along the axis of Vzz holds 1.92 electrons, and the two across it 1.84 each on average; Cl2's p orbital along the axis of Vzz holds 1.97 electrons, and the two across it 1.85 each on average; Cl3's p orbital along the axis of Vzz holds 1.80 electrons, and the two across it 1.90 each on average. These counts move charge from anions to cations, so they compare only between sites with like neighbours, and to about 0.03 electron. In our tests an imbalance of under 0.2 electron followed the gradient poorly."]}, "run_times": {"this_property": ["r²SCAN+U+rVV10 single point with electric field gradients (24 atoms, 72 k-points, spin-polarised): 56 s on 16 vCPUs (Intel Xeon).", "r²SCAN+U+rVV10 single point (24 atoms, 72 k-points, spin-polarised): 74 s on 16 vCPUs (Intel Xeon).", "Together these used 35 vCPU-minutes."]}}